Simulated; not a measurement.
{"formula": "TiIrO4", "space_group": "Pc", "property": "relaxed structure and formation energy", "method": {"name": "r²SCAN", "program": "dft", "known_error": "On oxides and halides in our tests, it missed measured formation enthalpies by 0.07 eV per atom and volumes by 1% on average. Its competing phases and elements may have used any of our builds. Put on one zero, their energies agreed within 0.13 meV per atom in nine of ten, but about one magnetic run in fifty ended in another state."}, "notes": ["A learned potential took the relaxation's first steps, and DFT finished it. No distortion of lower symmetry was looked for, except any that an order of spins or orbitals brings, so the crystal may be unstable against one.", "The values leave out spin–orbit coupling.", "The hull is built from a list of measured and predicted phases of these elements, in the same method. Most of those were relaxed by a learned potential and then loosely by DFT, which in a few left the potential's cell as it was.", "In our tests the cohesive energies of 22 transition metals missed by 0.4 eV per atom on average, and a compound carries its elements' errors in proportion.", "A label such as Ti1 counts that element's sites, in the structure's order.", "The formation energy is relative to ω-Ti (lower in r²SCAN than its usual form), fcc Ir and O₂ molecules.", "Our list of phases has no other structure of this formula, so none was compared.", "Its gap is called direct or indirect in the zone of the magnetic cell, which is twice as large as the crystal's primitive cell and folds its bands.", "The magnetic orders were compared without spin–orbit coupling, which is strong on Ir, and can change which is lowest.", "r²SCAN can choose the wrong magnetic order, or give one to a crystal that really has none."], "caution": "Some of these results are doubtful; see the notes after them.", "structure": {"cell": {"a": 5.492, "b": 9.224, "c": 5.503, "beta": 114.04}, "sites": [["Ti", "2a", 0, 0.1213, 0], ["Ti", "2a", 0.4773, 0.3708, 0.9505], ["Ir", "2a", 0.4986, 0.1271, 0.4768], ["Ir", "2a", 0.9937, 0.3777, 0.489], ["O", "2a", 0.1372, 0.2279, 0.3287], ["O", "2a", 0.1508, 0.2734, 0.8436], ["O", "2a", 0.3421, 0.0236, 0.1188], ["O", "2a", 0.3526, 0.4781, 0.635], ["O", "2a", 0.6418, 0.2778, 0.3243], ["O", "2a", 0.6551, 0.2225, 0.8342], ["O", "2a", 0.8366, 0.4731, 0.1329], ["O", "2a", 0.8519, 0.0282, 0.6423]], "relaxed_in": "r²SCAN", "before_relaxation": {"source": "a calculated one from the Alexandria database", "space_group": "I4_1md", "cell": {"a": 6.598, "c": 6.03}, "sites": [["Ti", "4a", 0, 0, 0], ["Ir", "4a", 0, 0, 0.4911], ["O", "8b", 0, 0.1994, 0.234], ["O", "8b", 0, 0.1995, 0.7479]]}}, "values": {"formation_energy_eV_per_atom": -2.071, "energy_above_hull_meV_per_atom": 67, "cohesive_energy_eV_per_atom": 5.93, "band_gap_eV": 0.09, "gap_is_direct": false, "least_direct_gap_eV": 0.21, "density_g_per_cm3": 7.93, "volume_Å3_per_atom": 10.61, "magnetic_order": "antiferromagnetic", "net_moment_μB_per_formula_unit": 0.0, "formation_energy_with_spin_orbit_eV_per_atom": null, "band_gap_with_spin_orbit_eV": null, "cohesive_energy_with_spin_orbit_eV_per_atom": null, "dimensions_of_bonding": 3, "is_polar": true, "nearest_neighbours_Å": {"Ti–O": 1.87, "Ir–O": 1.95}, "neighbours": {"Ti1 and Ti2": "6 O at 1.87 to 2.07 Å [TiO₆ octahedron, uneven bonds, angles 76 to 97°]", "Ir1 and Ir2": "6 O at 1.95 to 2.04 Å [IrO₆ octahedron, angles 79 to 100°]", "O1, O3, O5 and O7": "1 Ti at 1.92 to 2.07 Å and 2 Ir at 1.95 to 2.04 Å", "O2, O4, O6 and O8": "2 Ti at 1.87 to 2.00 Å and 1 Ir at 2.00 to 2.03 Å"}, "shortest_distances_of_other_pairs_Å": {"Ti–Ir": 2.83, "Ti–Ti": 3.55, "Ir–Ir": 3.55}, "lowest_mixture_of_other_formulas": [{"formula": "IrO2", "space_group": "P4_2/mnm", "share_of_atoms": 0.5, "formation_energy_eV_per_atom": -0.949, "structure_is_from": "the Materials Project"}, {"formula": "TiO2", "space_group": "I4_1/amd", "share_of_atoms": 0.5, "formation_energy_eV_per_atom": -3.326, "structure_is_from": "the Materials Project"}], "energy_above_that_mixture_meV_per_atom": 67}, "notes_on_the_results": {"notes": ["The crystal's relaxation began in space group I4_1md with 12 atoms in the primitive cell, and didn't keep that symmetry.", "Through its 6 O, each Ti shares edges with 2 Ir, and corners with 4 Ti (Ti–O–Ti 130 to 140°) and 4 Ir. Through its 6 O, each Ir shares edges with 2 Ti, and corners with 4 Ti and 4 Ir (Ir–O–Ir 128 to 130°).", "The TiO₂ in the mixture lies 14 meV per atom below its usual form, which is in space group P4_2/mnm (COD 9001681).", "The magnetic order is undecided, since the lowest states are too close to rank with confidence.", "Against the structure on which the magnetic orders were first compared, the lowest one's relaxation shifts atoms by up to 0.14 Å.", "Without a U, the gap in r²SCAN of a compound with moments on an open d shell can be several times too narrow."]}, "run_times": {"relaxation_and_ground_state": ["The learned potential PET-MAD, first guess at the structure, which DFT may not use (12 atoms): 12 s on 4 vCPUs (Intel Xeon).", "r²SCAN single point, 7 runs (12 atoms): from 7 s (72 k-points, spin-polarised) to 17 s (6×6×6 k-mesh, spin-polarised, light settings) on 4 vCPUs (AMD EPYC), summing to 91 s.", "r²SCAN single point, 14 runs (spin-polarised): from 9 s (12 atoms, 9×9×9 k-mesh) to 6.2 min (48 atoms, 432 k-points) on 16 vCPUs, summing to 26 min.", "r²SCAN relaxation, 6 runs (spin-polarised): from 14 s (12 atoms, 7×7×7 k-mesh, 7 steps) to 6.8 min (48 atoms, 192 k-points, 2 steps) on 16 vCPUs, summing to 15 min.", "r²SCAN single point with band energies, 3 runs (48 atoms, spin-polarised): from 42 s (24 k-points, bands at 16 k-points) to 6.1 min (192 k-points, bands at 143 k-points) on 16 vCPUs (AMD EPYC), summing to 10 min.", "r²SCAN+SOC single point with band energies (48 atoms, 24 k-points, bands at 16 k-points): 13 min on 16 vCPUs (AMD EPYC).", "Together these used 17 vCPU-hours."]}}